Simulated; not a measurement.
{"material": "amorphous Si₀.₉Ta₀.₁O₁.₇₆N₀.₂ on 4H-SiC", "family": "amorphous insulators on GaN and silicon carbide", "design": {"channel": "4H-SiC", "host": "Si", "guest": "Ta", "share": 0.1, "nitrogen": 0.1}, "what": "one periodic stack of amorphous Si₀.₉Ta₀.₁O₁.₇₆N₀.₂ and 4H-SiC(0001), with two interfaces", "formula": "Ta4C120H24N8O76Si153", "method": "Quenched from the melt with the learned potential PET-MAD, and partly relaxed in r²SCAN with the channel's inner planes held. The barriers use this stack's line-up, HSE06 edges for the channel, and dielectric-dependent PBE0 edges for the vibrating glass. The channel is two mirrored halves, whose backs are capped with hydrogen and face each other across a gap.", "check_against_measurements": {"summary": "Barriers for holes were compared with 18 photoemission values from three groups, mostly of simple oxides on GaN. A change of insulator within one group's values was 0.63 eV off, against 1.03 eV for predicting no change, but among the metal oxides alone it was hardly better than predicting no change. Barriers for electrons failed the same check (1.6 eV off, no better than no change), and oxynitrides, the interface's own dipole and the other properties are unchecked.", "properties": {"barrier for holes": {"bar": "missed, with an error in a change of 0.63 eV, where 0.5 was allowed and predicting no change gives 1.03", "least_change_taken_as_resolved": "0.65 eV"}}, "failed": {"barrier for electrons": "an error in a change of 1.63 eV, against a bar of 0.50 and 1.60 for predicting no change"}}, "known_limit": "Against 12 measured cases on GaN and SiC, ten of this method's conduction edges were within about 0.8 eV, as often high as low. MgO's was about 3 eV too low, and that of an oxide of Al and Ti 1.5 eV too high. So a change in the barrier for electrons between insulators was no better than predicting none.", "caveats": ["By our own rule, a cell is partly crystallised if its cations' strongest Bragg peak is over half a perfect crystal's. Glassy ones have 0.15 to 0.4 of it, and some lie between.", "The hybrid's gaps of these glasses can miss those of real films by about 2 eV either way. Silica's is 9.9 eV against a measured 8.9 (Afanas'ev and Stesmans, 2000), and MgO's barriers on GaN are 2.3 eV for holes and 0.1 for electrons, against a measured 1.2 and 2.8 (Supardan and colleagues, 2019)."], "against_photoemission": "This very pair wasn't compared. In the check's SiO₂ on 4H-SiC, the insulator's conduction edge over the channel's valence edge is 0.13 eV above one group's measured value, and the barrier for holes is 0.88 eV above one group's measured value. Nitrogen moves the valence edge, and this design may miss by another amount.", "quench_ps": 13.8, "partly_crystallised": false, "strongest_bragg_peak_of_the_cations": 0.216, "barriers_ev": {"electrons": 3.892, "holes": 0.991}, "r2scan_gap_at_one_k_point_ev": 0.191, "largest_force_left_ev_angstrom": 0.105, "structure_from_learned_potential": {"lattice_angstrom": [[9.228, 5.328, 0.0], [-9.228, 5.328, 0.0], [0.0, 0.0, 47.688]], "sites_fractional": [["Si", 0.9973, 0.5131, 0.5748], ["Si", 0.165, 0.8397, 0.5748], ["Si", 0.0021, 0.0058, 0.5751], ["Si", 0.1748, 0.3426, 0.5761], ["Si", 0.3264, 0.6665, 0.5753], ["Si", 0.332, 0.1702, 0.572], ["Si", 0.4997, 0.5031, 0.5736], ["Si", 0.6711, 0.8404, 0.5751], ["Si", 0.5061, 0.0111, 0.5744], ["Si", 0.6663, 0.3434, 0.5732], ["Si", 0.8311, 0.6734, 0.5724], ["Si", 0.8362, 0.17, 0.5752], ["C", 0.1659, 0.6737, 0.5613], ["C", 0.3346, 0.0033, 0.5617], ["C", 0.1662, 0.1729, 0.5615], ["C", 0.3355, 0.506, 0.5612], ["C", 0.4994, 0.8371, 0.5639], ["C", 0.4983, 0.3364, 0.5603], ["C", 0.6644, 0.6714, 0.5613], ["C", 0.836, 0.0052, 0.5609], ["C", 0.6724, 0.1766, 0.5616], ["C", 0.8313, 0.5059, 0.5602], ["C", 0.0003, 0.8397, 0.5607], ["C", 0.0034, 0.3425, 0.5644], ["Si", 0.1664, 0.6679, 0.5218], ["Si", 0.3333, 0.9998, 0.5217], ["Si", 0.166, 0.1678, 0.5217], ["Si", 0.3335, 0.5009, 0.5217], ["Si", 0.4997, 0.8337, 0.5226], ["Si", 0.4996, 0.3337, 0.5211], ["Si", 0.6662, 0.6678, 0.5216], ["Si", 0.834, 0.0007, 0.5217], ["Si", 0.6681, 0.1685, 0.5218], ["Si", 0.8332, 0.5007, 0.5211], ["Si", 0.0002, 0.8346, 0.5215], ["Si", 0.0007, 0.3351, 0.5228], ["C", 0.1667, 0.5, 0.5088], ["C", 0.3333, 0.8333, 0.5088], ["C", 0.1667, 1.0, 0.5088], ["C", 0.3333, 0.3333, 0.5088], ["C", 0.5, 0.6667, 0.5088], ["C", 0.5, 0.1667, 0.5088], ["C", 0.6667, 0.5, 0.5088], ["C", 0.8333, 0.8333, 0.5088], ["C", 0.6667, 1.0, 0.5088], ["C", 0.8333, 0.3333, 0.5088], ["C", 0.0, 0.6667, 0.5088], ["C", 0.0, 0.1667, 0.5088], ["Si", 0.1667, 0.5, 0.4691], ["Si", 0.3333, 0.8333, 0.4691], ["Si", 0.1667, 1.0, 0.4691], ["Si", 0.3333, 0.3333, 0.4691], ["Si", 0.5, 0.6667, 0.4691], ["Si", 0.5, 0.1667, 0.4691], ["Si", 0.6667, 0.5, 0.4691], ["Si", 0.8333, 0.8333, 0.4691], ["Si", 0.6667, 1.0, 0.4691], ["Si", 0.8333, 0.3333, 0.4691], ["Si", 0.0, 0.6667, 0.4691], ["Si", 0.0, 0.1667, 0.4691], ["C", 0.1667, 0.6667, 0.4558], ["C", 0.3333, 0.0, 0.4558], ["C", 0.1667, 0.1667, 0.4558], ["C", 0.3333, 0.5, 0.4558], ["C", 0.5, 0.8333, 0.4558], ["C", 0.5, 0.3333, 0.4558], ["C", 0.6667, 0.6667, 0.4558], ["C", 0.8333, 0.0, 0.4558], ["C", 0.6667, 0.1667, 0.4558], ["C", 0.8333, 0.5, 0.4558], ["C", 0.0, 0.8333, 0.4558], ["C", 0.0, 0.3333, 0.4558], ["Si", 0.1667, 0.6667, 0.4163], ["Si", 0.3333, 0.0, 0.4163], ["Si", 0.1667, 0.1667, 0.4163], ["Si", 0.3333, 0.5, 0.4163], ["Si", 0.5, 0.8333, 0.4163], ["Si", 0.5, 0.3333, 0.4163], ["Si", 0.6667, 0.6667, 0.4163], ["Si", 0.8333, 0.0, 0.4163], ["Si", 0.6667, 0.1667, 0.4163], ["Si", 0.8333, 0.5, 0.4163], ["Si", 0.0, 0.8333, 0.4163], ["Si", 0.0, 0.3333, 0.4163], ["C", 1.0, 0.5, 0.4032], ["C", 0.1667, 0.8333, 0.4032], ["C", 0.0, 0.0, 0.4032], ["C", 0.1667, 0.3333, 0.4032], ["C", 0.3333, 0.6667, 0.4032], ["C", 0.3333, 0.1667, 0.4032], ["C", 0.5, 0.5, 0.4032], ["C", 0.6667, 0.8333, 0.4032], ["C", 0.5, 1.0, 0.4032], ["C", 0.6667, 0.3333, 0.4032], ["C", 0.8333, 0.6667, 0.4032], ["C", 0.8333, 0.1667, 0.4032], ["Si", 1.0, 0.5, 0.3635], ["Si", 0.1667, 0.8333, 0.3635], ["Si", 0.0, 0.0, 0.3635], ["Si", 0.1667, 0.3333, 0.3635], ["Si", 0.3333, 0.6667, 0.3635], ["Si", 0.3333, 0.1667, 0.3635], ["Si", 0.5, 0.5, 0.3635], ["Si", 0.6667, 0.8333, 0.3635], ["Si", 0.5, 1.0, 0.3635], ["Si", 0.6667, 0.3333, 0.3635], ["Si", 0.8333, 0.6667, 0.3635], ["Si", 0.8333, 0.1667, 0.3635], ["C", 0.1667, 0.6667, 0.3502], ["C", 0.3333, 0.0, 0.3502], ["C", 0.1667, 0.1667, 0.3502], ["C", 0.3333, 0.5, 0.3502], ["C", 0.5, 0.8333, 0.3502], ["C", 0.5, 0.3333, 0.3502], ["C", 0.6667, 0.6667, 0.3502], ["C", 0.8333, 0.0, 0.3502], ["C", 0.6667, 0.1667, 0.3502], ["C", 0.8333, 0.5, 0.3502], ["C", 0.0, 0.8333, 0.3502], ["C", 0.0, 0.3333, 0.3502], ["H", 0.1667, 0.6667, 0.3278], ["H", 0.3333, 0.0, 0.3278], ["H", 0.1667, 0.1667, 0.3278], ["H", 0.3333, 0.5, 0.3278], ["H", 0.5, 0.8333, 0.3278], ["H", 0.5, 0.3333, 0.3278], ["H", 0.6667, 0.6667, 0.3278], ["H", 0.8333, 0.0, 0.3278], ["H", 0.6667, 0.1667, 0.3278], ["H", 0.8333, 0.5, 0.3278], ["H", 0.0, 0.8333, 0.3278], ["H", 0.0, 0.3333, 0.3278], ["Si", 0.0019, 0.493, 0.9988], ["Si", 0.1662, 0.8295, 0.9997], ["Si", 0.0082, 0.0011, 0.9996], ["Si", 0.1716, 0.3369, 0.0034], ["Si", 0.3311, 0.6657, 0.0002], ["Si", 0.3336, 0.1741, 0.9996], ["Si", 0.5047, 0.5039, 0.9991], ["Si", 0.6702, 0.8296, 0.9991], ["Si", 0.5025, 0.0009, 0.0065], ["Si", 0.6636, 0.3332, 0.9997], ["Si", 0.8377, 0.6626, 0.9994], ["Si", 0.8459, 0.1697, 0.9981], ["C", 0.1654, 0.6644, 0.0131], ["C", 0.3345, 0.0022, 0.0119], ["C", 0.1684, 0.1668, 0.0145], ["C", 0.3403, 0.5055, 0.0138], ["C", 0.5025, 0.8332, 0.0126], ["C", 0.5004, 0.3356, 0.0136], ["C", 0.6715, 0.6665, 0.0129], ["C", 0.8364, 0.9986, 0.0112], ["C", 0.6724, 0.1677, 0.0112], ["C", 0.8346, 0.4954, 0.0123], ["C", 0.0018, 0.8317, 0.0129], ["C", 0.0018, 0.3321, 0.0147], ["Si", 0.1655, 0.6654, 0.0527], ["Si", 0.3329, 0.0005, 0.0531], ["Si", 0.1669, 0.1665, 0.0534], ["Si", 0.3349, 0.5012, 0.0531], ["Si", 0.5005, 0.8327, 0.0533], ["Si", 0.4998, 0.3345, 0.0528], ["Si", 0.6678, 0.6664, 0.0526], ["Si", 0.8345, 0.9999, 0.052], ["Si", 0.6687, 0.1678, 0.0529], ["Si", 0.8336, 0.4994, 0.0523], ["Si", 0.9998, 0.8326, 0.0526], ["Si", 0.9999, 0.3331, 0.0533], ["C", 0.1667, 0.5, 0.0659], ["C", 0.3333, 0.8333, 0.0659], ["C", 0.1667, 1.0, 0.0659], ["C", 0.3333, 0.3333, 0.0659], ["C", 0.5, 0.6667, 0.0659], ["C", 0.5, 0.1667, 0.0659], ["C", 0.6667, 0.5, 0.0659], ["C", 0.8333, 0.8333, 0.0659], ["C", 0.6667, 1.0, 0.0659], ["C", 0.8333, 0.3333, 0.0659], ["C", 0.0, 0.6667, 0.0659], ["C", 0.0, 0.1667, 0.0659], ["Si", 0.1667, 0.5, 0.1056], ["Si", 0.3333, 0.8333, 0.1056], ["Si", 0.1667, 1.0, 0.1056], ["Si", 0.3333, 0.3333, 0.1056], ["Si", 0.5, 0.6667, 0.1056], ["Si", 0.5, 0.1667, 0.1056], ["Si", 0.6667, 0.5, 0.1056], ["Si", 0.8333, 0.8333, 0.1056], ["Si", 0.6667, 1.0, 0.1056], ["Si", 0.8333, 0.3333, 0.1056], ["Si", 0.0, 0.6667, 0.1056], ["Si", 0.0, 0.1667, 0.1056], ["C", 0.1667, 0.6667, 0.1188], ["C", 0.3333, 0.0, 0.1188], ["C", 0.1667, 0.1667, 0.1188], ["C", 0.3333, 0.5, 0.1188], ["C", 0.5, 0.8333, 0.1188], ["C", 0.5, 0.3333, 0.1188], ["C", 0.6667, 0.6667, 0.1188], ["C", 0.8333, 0.0, 0.1188], ["C", 0.6667, 0.1667, 0.1188], ["C", 0.8333, 0.5, 0.1188], ["C", 0.0, 0.8333, 0.1188], ["C", 0.0, 0.3333, 0.1188], ["Si", 0.1667, 0.6667, 0.1584], ["Si", 0.3333, 0.0, 0.1584], ["Si", 0.1667, 0.1667, 0.1584], ["Si", 0.3333, 0.5, 0.1584], ["Si", 0.5, 0.8333, 0.1584], ["Si", 0.5, 0.3333, 0.1584], ["Si", 0.6667, 0.6667, 0.1584], ["Si", 0.8333, 0.0, 0.1584], ["Si", 0.6667, 0.1667, 0.1584], ["Si", 0.8333, 0.5, 0.1584], ["Si", 0.0, 0.8333, 0.1584], ["Si", 0.0, 0.3333, 0.1584], ["C", 1.0, 0.5, 0.1715], ["C", 0.1667, 0.8333, 0.1715], ["C", 0.0, 0.0, 0.1715], ["C", 0.1667, 0.3333, 0.1715], ["C", 0.3333, 0.6667, 0.1715], ["C", 0.3333, 0.1667, 0.1715], ["C", 0.5, 0.5, 0.1715], ["C", 0.6667, 0.8333, 0.1715], ["C", 0.5, 1.0, 0.1715], ["C", 0.6667, 0.3333, 0.1715], ["C", 0.8333, 0.6667, 0.1715], ["C", 0.8333, 0.1667, 0.1715], ["Si", 1.0, 0.5, 0.2112], ["Si", 0.1667, 0.8333, 0.2112], ["Si", 0.0, 0.0, 0.2112], ["Si", 0.1667, 0.3333, 0.2112], ["Si", 0.3333, 0.6667, 0.2112], ["Si", 0.3333, 0.1667, 0.2112], ["Si", 0.5, 0.5, 0.2112], ["Si", 0.6667, 0.8333, 0.2112], ["Si", 0.5, 1.0, 0.2112], ["Si", 0.6667, 0.3333, 0.2112], ["Si", 0.8333, 0.6667, 0.2112], ["Si", 0.8333, 0.1667, 0.2112], ["C", 0.1667, 0.6667, 0.2244], ["C", 0.3333, 0.0, 0.2244], ["C", 0.1667, 0.1667, 0.2244], ["C", 0.3333, 0.5, 0.2244], ["C", 0.5, 0.8333, 0.2244], ["C", 0.5, 0.3333, 0.2244], ["C", 0.6667, 0.6667, 0.2244], ["C", 0.8333, 0.0, 0.2244], ["C", 0.6667, 0.1667, 0.2244], ["C", 0.8333, 0.5, 0.2244], ["C", 0.0, 0.8333, 0.2244], ["C", 0.0, 0.3333, 0.2244], ["H", 0.1667, 0.6667, 0.2469], ["H", 0.3333, 0.0, 0.2469], ["H", 0.1667, 0.1667, 0.2469], ["H", 0.3333, 0.5, 0.2469], ["H", 0.5, 0.8333, 0.2469], ["H", 0.5, 0.3333, 0.2469], ["H", 0.6667, 0.6667, 0.2469], ["H", 0.8333, 0.0, 0.2469], ["H", 0.6667, 0.1667, 0.2469], ["H", 0.8333, 0.5, 0.2469], ["H", 0.0, 0.8333, 0.2469], ["H", 0.0, 0.3333, 0.2469], ["N", 0.1364, 0.8404, 0.6111], ["Si", 0.843, 0.0031, 0.6232], ["O", 0.5071, 0.3182, 0.9179], ["O", 0.7111, 0.0977, 0.8091], ["O", 0.2558, 0.6285, 0.7119], ["O", 0.7072, 0.8993, 0.8437], ["O", 0.6423, 0.4649, 0.8077], ["O", 0.8332, 0.1428, 0.6095], ["O", 0.5035, 0.6446, 0.6927], ["O", 0.2022, 0.0005, 0.9237], ["O", 0.4958, 0.278, 0.6471], ["O", 0.2819, 0.7895, 0.9214], ["O", 0.2388, 0.1836, 0.7249], ["Si", 0.4969, 0.3363, 0.9511], ["O", 0.1172, 0.2026, 0.9269], ["Si", 0.7865, 0.1966, 0.7806], ["O", 0.0006, 0.5251, 0.6823], ["O", 0.7019, 0.8603, 0.6091], ["Si", 0.3097, 0.1864, 0.6948], ["O", 0.1934, 0.1097, 0.6679], ["O", 0.189, 0.5081, 0.9232], ["Ta", 0.0477, 0.3335, 0.9415], ["O", 0.7552, 0.7371, 0.809], ["O", 0.5352, 0.0493, 0.6078], ["Si", 0.3684, 0.6687, 0.6867], ["Si", 0.0941, 0.772, 0.789], ["Si", 0.5771, 0.4334, 0.6305], ["O", 0.5162, 0.7634, 0.8051], ["O", 0.654, 0.3602, 0.608], ["O", 0.4779, 0.1506, 0.8024], ["O", 0.8298, 1.0, 0.6565], ["Si", 0.629, 0.7516, 0.8253], ["Si", 0.2807, 0.1787, 0.7573], ["O", 0.1704, 0.8232, 0.6859], ["Si", 0.3793, 0.9981, 0.7854], ["O", 0.626, 0.5445, 0.6565], ["O", 0.0748, 0.4453, 0.7474], ["Si", 0.7867, 0.6715, 0.7277], ["O", 0.4746, 0.9371, 0.7715], ["Si", 0.9789, 0.6881, 0.6216], ["N", 0.3338, 0.1972, 0.9637], ["Si", 0.4897, 0.7934, 0.7731], ["O", 0.671, 0.2312, 0.8894], ["Si", 0.1734, 0.1085, 0.9437], ["O", 0.3468, 0.6503, 0.7625], ["O", 0.9059, 0.2429, 0.683], ["Ta", 0.9549, 0.4663, 0.7765], ["Si", 0.3175, 0.6651, 0.9326], ["O", 0.4049, 0.3582, 0.6883], ["Si", 0.0115, 0.6806, 0.6852], ["O", 0.9157, 0.9793, 0.7581], ["Si", 0.8128, 0.2249, 0.8838], ["O", 0.3333, 0.6773, 0.9666], ["O", 0.0408, 0.0096, 0.966], ["Si", 0.2151, 0.4945, 0.6302], ["O", 0.3588, 0.0023, 0.6481], ["O", 0.8508, 0.1682, 0.8568], ["O", 0.7733, 0.0921, 0.7559], ["O", 0.4182, 0.8388, 0.681], ["Si", 0.1669, 0.8384, 0.9321], ["O", 0.0096, 0.4731, 0.9652], ["O", 0.2542, 0.869, 0.8044], ["O", 0.3155, 0.1586, 0.6067], ["Si", 0.3392, 0.9348, 0.68], ["Si", 0.5542, 0.4628, 0.8426], ["O", 0.21, 0.3647, 0.61], ["Si", 0.2026, 0.6116, 0.7446], ["O", 0.7948, 0.8195, 0.7205], ["O", 0.7354, 0.9989, 0.7094], ["O", 0.7791, 0.3361, 0.6493], ["N", 0.6425, 0.4461, 0.8678], ["O", 0.5048, 0.4922, 0.608], ["Si", 0.7785, 0.0752, 0.6806], ["O", 0.9269, 0.2826, 0.9075], ["O", 0.4725, 0.6822, 0.9232], ["Ta", 0.5919, 0.1724, 0.6396], ["O", 0.7855, 0.4785, 0.918], ["Si", 0.4885, 0.3068, 0.7993], ["O", 0.9271, 0.678, 0.7125], ["N", 0.9431, 0.6183, 0.8027], ["O", 0.3018, 0.5649, 0.6588], ["O", 0.6521, 0.532, 0.7123], ["Ta", 0.1862, 0.0264, 0.6319], ["Si", 0.6491, 0.376, 0.897], ["O", 0.6291, 0.3198, 0.966], ["O", 0.1716, 0.8306, 0.9661], ["O", 0.3865, 0.0844, 0.6978], ["O", 0.1607, 0.1658, 0.7793], ["Si", 0.5897, 0.6672, 0.9428], ["O", 0.0487, 0.4047, 0.6398], ["Si", 0.8417, 0.6368, 0.9315], ["O", 0.8763, 0.1869, 0.9645], ["O", 0.9532, 0.3095, 0.7959], ["O", 0.9534, 0.7008, 0.6543], ["O", 0.0052, 0.7339, 0.9203], ["O", 0.2898, 0.6359, 0.6089], ["Si", 0.806, 0.0569, 0.8293], ["O", 0.1791, 0.3496, 0.9701], ["O", 0.8333, 0.674, 0.6068], ["O", 0.6527, 0.8037, 0.9652], ["Si", 0.7706, 0.9446, 0.7399], ["O", 0.8473, 0.6517, 0.9657], ["N", 0.5186, 0.5041, 0.9622], ["Si", 0.0073, 0.0209, 0.7861], ["O", 0.3057, 0.0408, 0.76], ["O", 0.7226, 0.6853, 0.9232], ["Si", 0.9337, 0.3791, 0.6642], ["O", 0.5403, 0.6067, 0.8437], ["O", 0.4295, 0.3206, 0.769], ["Si", 0.5457, 0.5199, 0.6877], ["O", 0.6358, 0.0745, 0.6663], ["O", 0.9397, 0.055, 0.814], ["O", 0.7736, 0.6286, 0.7607], ["N", 0.7619, 0.3359, 0.7683], ["N", 0.0049, 0.0147, 0.6125], ["O", 0.4125, 0.3279, 0.8276], ["N", 0.1139, 0.6888, 0.7603], ["Si", 0.789, 0.6196, 0.7942], ["O", 0.9874, 0.5512, 0.608], ["O", 0.6208, 0.8161, 0.754], ["O", 0.0374, 0.8885, 0.7906]]}, "structure_after_r2scan": {"lattice_angstrom": [[9.228, 5.328, 0.0], [-9.228, 5.328, 0.0], [0.0, 0.0, 47.688]], "sites_fractional": [["Si", 0.996, 0.5081, 0.5749], ["Si", 0.1625, 0.8347, 0.5752], ["Si", 0.0007, 0.0018, 0.575], ["Si", 0.1727, 0.3382, 0.576], ["Si", 0.3239, 0.6611, 0.5758], ["Si", 0.33, 0.1661, 0.5724], ["Si", 0.4984, 0.4988, 0.5743], ["Si", 0.6696, 0.8364, 0.5752], ["Si", 0.5046, 0.0066, 0.5748], ["Si", 0.6648, 0.3393, 0.5738], ["Si", 0.8303, 0.6695, 0.5728], ["Si", 0.8347, 0.1658, 0.5752], ["C", 0.1649, 0.6699, 0.5614], ["C", 0.3333, 0.9996, 0.5619], ["C", 0.1652, 0.1695, 0.5614], ["C", 0.3347, 0.5024, 0.5614], ["C", 0.4974, 0.8329, 0.5641], ["C", 0.4968, 0.3327, 0.5606], ["C", 0.6632, 0.6675, 0.5616], ["C", 0.8345, 0.0017, 0.5607], ["C", 0.6708, 0.173, 0.5618], ["C", 0.83, 0.502, 0.5603], ["C", 0.9989, 0.836, 0.5607], ["C", 0.0016, 0.3385, 0.5642], ["Si", 0.1664, 0.6675, 0.522], ["Si", 0.333, 0.999, 0.522], ["Si", 0.1658, 0.1673, 0.5218], ["Si", 0.3337, 0.5005, 0.522], ["Si", 0.4991, 0.8326, 0.5228], ["Si", 0.4993, 0.3331, 0.5214], ["Si", 0.6658, 0.6669, 0.5219], ["Si", 0.8339, 0.0001, 0.5217], ["Si", 0.668, 0.1682, 0.522], ["Si", 0.8328, 0.5, 0.5214], ["Si", 0.9999, 0.834, 0.5217], ["Si", 0.0004, 0.3343, 0.5229], ["C", 0.1667, 0.5, 0.5088], ["C", 0.3333, 0.8333, 0.5088], ["C", 0.1667, 1.0, 0.5088], ["C", 0.3333, 0.3333, 0.5088], ["C", 0.5, 0.6667, 0.5088], ["C", 0.5, 0.1667, 0.5088], ["C", 0.6667, 0.5, 0.5088], ["C", 0.8333, 0.8333, 0.5088], ["C", 0.6667, 1.0, 0.5088], ["C", 0.8333, 0.3333, 0.5088], ["C", 0.0, 0.6667, 0.5088], ["C", 0.0, 0.1667, 0.5088], ["Si", 0.1667, 0.5, 0.4691], ["Si", 0.3333, 0.8333, 0.4691], ["Si", 0.1667, 1.0, 0.4691], ["Si", 0.3333, 0.3333, 0.4691], ["Si", 0.5, 0.6667, 0.4691], ["Si", 0.5, 0.1667, 0.4691], ["Si", 0.6667, 0.5, 0.4691], ["Si", 0.8333, 0.8333, 0.4691], ["Si", 0.6667, 1.0, 0.4691], ["Si", 0.8333, 0.3333, 0.4691], ["Si", 0.0, 0.6667, 0.4691], ["Si", 0.0, 0.1667, 0.4691], ["C", 0.1667, 0.6667, 0.4558], ["C", 0.3333, 0.0, 0.4558], ["C", 0.1667, 0.1667, 0.4558], ["C", 0.3333, 0.5, 0.4558], ["C", 0.5, 0.8333, 0.4558], ["C", 0.5, 0.3333, 0.4558], ["C", 0.6667, 0.6667, 0.4558], ["C", 0.8333, 0.0, 0.4558], ["C", 0.6667, 0.1667, 0.4558], ["C", 0.8333, 0.5, 0.4558], ["C", 0.0, 0.8333, 0.4558], ["C", 0.0, 0.3333, 0.4558], ["Si", 0.1667, 0.6667, 0.4163], ["Si", 0.3333, 0.0, 0.4163], ["Si", 0.1667, 0.1667, 0.4163], ["Si", 0.3333, 0.5, 0.4163], ["Si", 0.5, 0.8333, 0.4163], ["Si", 0.5, 0.3333, 0.4163], ["Si", 0.6667, 0.6667, 0.4163], ["Si", 0.8333, 0.0, 0.4163], ["Si", 0.6667, 0.1667, 0.4163], ["Si", 0.8333, 0.5, 0.4163], ["Si", 0.0, 0.8333, 0.4163], ["Si", 0.0, 0.3333, 0.4163], ["C", 1.0, 0.5, 0.4032], ["C", 0.1667, 0.8333, 0.4032], ["C", 0.0, 0.0, 0.4032], ["C", 0.1667, 0.3333, 0.4032], ["C", 0.3333, 0.6667, 0.4032], ["C", 0.3333, 0.1667, 0.4032], ["C", 0.5, 0.5, 0.4032], ["C", 0.6667, 0.8333, 0.4032], ["C", 0.5, 1.0, 0.4032], ["C", 0.6667, 0.3333, 0.4032], ["C", 0.8333, 0.6667, 0.4032], ["C", 0.8333, 0.1667, 0.4032], ["Si", 1.0, 0.5, 0.3635], ["Si", 0.1667, 0.8333, 0.3635], ["Si", 0.0, 0.0, 0.3635], ["Si", 0.1667, 0.3333, 0.3635], ["Si", 0.3333, 0.6667, 0.3635], ["Si", 0.3333, 0.1667, 0.3635], ["Si", 0.5, 0.5, 0.3635], ["Si", 0.6667, 0.8333, 0.3635], ["Si", 0.5, 1.0, 0.3635], ["Si", 0.6667, 0.3333, 0.3635], ["Si", 0.8333, 0.6667, 0.3635], ["Si", 0.8333, 0.1667, 0.3635], ["C", 0.1667, 0.6667, 0.3502], ["C", 0.3333, 0.0, 0.3502], ["C", 0.1667, 0.1667, 0.3502], ["C", 0.3333, 0.5, 0.3502], ["C", 0.5, 0.8333, 0.3502], ["C", 0.5, 0.3333, 0.3502], ["C", 0.6667, 0.6667, 0.3502], ["C", 0.8333, 0.0, 0.3502], ["C", 0.6667, 0.1667, 0.3502], ["C", 0.8333, 0.5, 0.3502], ["C", 0.0, 0.8333, 0.3502], ["C", 0.0, 0.3333, 0.3502], ["H", 0.1667, 0.6667, 0.3278], ["H", 0.3333, 0.0, 0.3278], ["H", 0.1667, 0.1667, 0.3278], ["H", 0.3333, 0.5, 0.3278], ["H", 0.5, 0.8333, 0.3278], ["H", 0.5, 0.3333, 0.3278], ["H", 0.6667, 0.6667, 0.3278], ["H", 0.8333, 0.0, 0.3278], ["H", 0.6667, 0.1667, 0.3278], ["H", 0.8333, 0.5, 0.3278], ["H", 0.0, 0.8333, 0.3278], ["H", 0.0, 0.3333, 0.3278], ["Si", 0.9993, 0.4911, 0.9983], ["Si", 0.1645, 0.8278, 0.9997], ["Si", 0.0063, 0.9996, 0.9996], ["Si", 0.1691, 0.3354, 0.0028], ["Si", 0.329, 0.6639, 0.0001], ["Si", 0.3313, 0.1719, 0.9997], ["Si", 0.5027, 0.502, 0.9992], ["Si", 0.6682, 0.8276, 0.9991], ["Si", 0.501, 0.9993, 0.0062], ["Si", 0.6611, 0.3311, 0.9996], ["Si", 0.8359, 0.6612, 0.9993], ["Si", 0.8441, 0.1683, 0.998], ["C", 0.1637, 0.6629, 0.013], ["C", 0.3328, 0.0004, 0.012], ["C", 0.1665, 0.1657, 0.0145], ["C", 0.3381, 0.5036, 0.0137], ["C", 0.501, 0.8315, 0.0126], ["C", 0.4986, 0.3338, 0.0137], ["C", 0.6701, 0.6651, 0.013], ["C", 0.8346, 0.9969, 0.0112], ["C", 0.671, 0.1665, 0.0114], ["C", 0.8326, 0.494, 0.0122], ["C", 0.0003, 0.8304, 0.0129], ["C", 0.0003, 0.3309, 0.0146], ["Si", 0.1649, 0.6648, 0.0524], ["Si", 0.3326, 0.0001, 0.053], ["Si", 0.1665, 0.1665, 0.0532], ["Si", 0.3344, 0.5008, 0.0528], ["Si", 0.5002, 0.8325, 0.0532], ["Si", 0.4994, 0.3343, 0.0528], ["Si", 0.6676, 0.6662, 0.0524], ["Si", 0.8342, 0.9995, 0.0518], ["Si", 0.6685, 0.1674, 0.0528], ["Si", 0.8332, 0.4989, 0.0521], ["Si", 0.9994, 0.8321, 0.0524], ["Si", 0.9997, 0.3328, 0.053], ["C", 0.1667, 0.5, 0.0659], ["C", 0.3333, 0.8333, 0.0659], ["C", 0.1667, 1.0, 0.0659], ["C", 0.3333, 0.3333, 0.0659], ["C", 0.5, 0.6667, 0.0659], ["C", 0.5, 0.1667, 0.0659], ["C", 0.6667, 0.5, 0.0659], ["C", 0.8333, 0.8333, 0.0659], ["C", 0.6667, 1.0, 0.0659], ["C", 0.8333, 0.3333, 0.0659], ["C", 0.0, 0.6667, 0.0659], ["C", 0.0, 0.1667, 0.0659], ["Si", 0.1667, 0.5, 0.1056], ["Si", 0.3333, 0.8333, 0.1056], ["Si", 0.1667, 1.0, 0.1056], ["Si", 0.3333, 0.3333, 0.1056], ["Si", 0.5, 0.6667, 0.1056], ["Si", 0.5, 0.1667, 0.1056], ["Si", 0.6667, 0.5, 0.1056], ["Si", 0.8333, 0.8333, 0.1056], ["Si", 0.6667, 1.0, 0.1056], ["Si", 0.8333, 0.3333, 0.1056], ["Si", 0.0, 0.6667, 0.1056], ["Si", 0.0, 0.1667, 0.1056], ["C", 0.1667, 0.6667, 0.1188], ["C", 0.3333, 0.0, 0.1188], ["C", 0.1667, 0.1667, 0.1188], ["C", 0.3333, 0.5, 0.1188], ["C", 0.5, 0.8333, 0.1188], ["C", 0.5, 0.3333, 0.1188], ["C", 0.6667, 0.6667, 0.1188], ["C", 0.8333, 0.0, 0.1188], ["C", 0.6667, 0.1667, 0.1188], ["C", 0.8333, 0.5, 0.1188], ["C", 0.0, 0.8333, 0.1188], ["C", 0.0, 0.3333, 0.1188], ["Si", 0.1667, 0.6667, 0.1584], ["Si", 0.3333, 0.0, 0.1584], ["Si", 0.1667, 0.1667, 0.1584], ["Si", 0.3333, 0.5, 0.1584], ["Si", 0.5, 0.8333, 0.1584], ["Si", 0.5, 0.3333, 0.1584], ["Si", 0.6667, 0.6667, 0.1584], ["Si", 0.8333, 0.0, 0.1584], ["Si", 0.6667, 0.1667, 0.1584], ["Si", 0.8333, 0.5, 0.1584], ["Si", 0.0, 0.8333, 0.1584], ["Si", 0.0, 0.3333, 0.1584], ["C", 1.0, 0.5, 0.1715], ["C", 0.1667, 0.8333, 0.1715], ["C", 0.0, 0.0, 0.1715], ["C", 0.1667, 0.3333, 0.1715], ["C", 0.3333, 0.6667, 0.1715], ["C", 0.3333, 0.1667, 0.1715], ["C", 0.5, 0.5, 0.1715], ["C", 0.6667, 0.8333, 0.1715], ["C", 0.5, 1.0, 0.1715], ["C", 0.6667, 0.3333, 0.1715], ["C", 0.8333, 0.6667, 0.1715], ["C", 0.8333, 0.1667, 0.1715], ["Si", 1.0, 0.5, 0.2112], ["Si", 0.1667, 0.8333, 0.2112], ["Si", 0.0, 0.0, 0.2112], ["Si", 0.1667, 0.3333, 0.2112], ["Si", 0.3333, 0.6667, 0.2112], ["Si", 0.3333, 0.1667, 0.2112], ["Si", 0.5, 0.5, 0.2112], ["Si", 0.6667, 0.8333, 0.2112], ["Si", 0.5, 1.0, 0.2112], ["Si", 0.6667, 0.3333, 0.2112], ["Si", 0.8333, 0.6667, 0.2112], ["Si", 0.8333, 0.1667, 0.2112], ["C", 0.1667, 0.6667, 0.2244], ["C", 0.3333, 0.0, 0.2244], ["C", 0.1667, 0.1667, 0.2244], ["C", 0.3333, 0.5, 0.2244], ["C", 0.5, 0.8333, 0.2244], ["C", 0.5, 0.3333, 0.2244], ["C", 0.6667, 0.6667, 0.2244], ["C", 0.8333, 0.0, 0.2244], ["C", 0.6667, 0.1667, 0.2244], ["C", 0.8333, 0.5, 0.2244], ["C", 0.0, 0.8333, 0.2244], ["C", 0.0, 0.3333, 0.2244], ["H", 0.1667, 0.6667, 0.2469], ["H", 0.3333, 0.0, 0.2469], ["H", 0.1667, 0.1667, 0.2469], ["H", 0.3333, 0.5, 0.2469], ["H", 0.5, 0.8333, 0.2469], ["H", 0.5, 0.3333, 0.2469], ["H", 0.6667, 0.6667, 0.2469], ["H", 0.8333, 0.0, 0.2469], ["H", 0.6667, 0.1667, 0.2469], ["H", 0.8333, 0.5, 0.2469], ["H", 0.0, 0.8333, 0.2469], ["H", 0.0, 0.3333, 0.2469], ["N", 0.1325, 0.8318, 0.6116], ["Si", 0.8425, 0.9972, 0.623], ["O", 0.5004, 0.3147, 0.918], ["O", 0.6972, 0.0544, 0.8088], ["O", 0.2424, 0.6073, 0.7123], ["O", 0.6726, 0.8499, 0.8438], ["O", 0.6112, 0.4165, 0.8082], ["O", 0.8325, 0.1366, 0.6093], ["O", 0.4903, 0.6204, 0.6934], ["O", 0.1979, 0.9971, 0.9239], ["O", 0.487, 0.2624, 0.6469], ["O", 0.2787, 0.7866, 0.9216], ["O", 0.2207, 0.1498, 0.7256], ["Si", 0.4926, 0.3335, 0.9511], ["O", 0.1135, 0.1995, 0.9269], ["Si", 0.7667, 0.1557, 0.7804], ["O", 0.9915, 0.5074, 0.6829], ["O", 0.7013, 0.855, 0.6089], ["Si", 0.3019, 0.1637, 0.6965], ["O", 0.1884, 0.0923, 0.6688], ["O", 0.1844, 0.5045, 0.9231], ["Ta", 0.0411, 0.3283, 0.9405], ["O", 0.7376, 0.6835, 0.8135], ["O", 0.533, 0.0398, 0.6082], ["Si", 0.3577, 0.6482, 0.6877], ["Si", 0.0653, 0.7266, 0.79], ["Si", 0.5709, 0.4196, 0.6309], ["O", 0.5121, 0.7187, 0.8005], ["O", 0.6528, 0.3547, 0.6085], ["O", 0.4513, 0.1029, 0.8032], ["O", 0.8285, 0.9921, 0.6561], ["Si", 0.6055, 0.7039, 0.8248], ["Si", 0.2402, 0.1287, 0.7587], ["O", 0.1621, 0.8056, 0.686], ["Si", 0.3472, 0.9508, 0.7866], ["O", 0.6174, 0.5255, 0.6577], ["O", 0.0449, 0.4075, 0.7445], ["Si", 0.7835, 0.6511, 0.7308], ["O", 0.4394, 0.8864, 0.773], ["Si", 0.976, 0.6776, 0.6221], ["N", 0.3296, 0.1959, 0.9639], ["Si", 0.4592, 0.7453, 0.7708], ["O", 0.6615, 0.2176, 0.8923], ["Si", 0.17, 0.1059, 0.9438], ["O", 0.3124, 0.5978, 0.7635], ["O", 0.896, 0.2252, 0.6845], ["Ta", 0.9351, 0.4241, 0.7766], ["Si", 0.3136, 0.6615, 0.9325], ["O", 0.4017, 0.3356, 0.6908], ["Si", 0.003, 0.6629, 0.686], ["O", 0.815, 0.9087, 0.7733], ["Si", 0.7955, 0.2009, 0.8847], ["O", 0.3302, 0.6748, 0.9665], ["O", 0.0376, 0.0075, 0.9661], ["Si", 0.2068, 0.4821, 0.6306], ["O", 0.3539, 0.987, 0.6487], ["O", 0.8101, 0.117, 0.8595], ["O", 0.7447, 0.0641, 0.7525], ["O", 0.4088, 0.818, 0.6814], ["Si", 0.1628, 0.835, 0.932], ["O", 0.003, 0.4687, 0.9649], ["O", 0.222, 0.8272, 0.8063], ["O", 0.3106, 0.1483, 0.6069], ["Si", 0.3316, 0.9153, 0.6804], ["Si", 0.5321, 0.4237, 0.843], ["O", 0.2038, 0.3549, 0.6099], ["Si", 0.1754, 0.5733, 0.7443], ["O", 0.8108, 0.8104, 0.7278], ["O", 0.7334, 0.9615, 0.708], ["O", 0.7712, 0.3172, 0.65], ["N", 0.6387, 0.43, 0.8672], ["O", 0.5015, 0.4834, 0.6086], ["Si", 0.772, 0.056, 0.6816], ["O", 0.9208, 0.2718, 0.9064], ["O", 0.4692, 0.6796, 0.9233], ["Ta", 0.584, 0.155, 0.641], ["O", 0.7783, 0.4724, 0.9184], ["Si", 0.4564, 0.2564, 0.8015], ["O", 0.9197, 0.6592, 0.7134], ["N", 0.9209, 0.5704, 0.8043], ["O", 0.2936, 0.5491, 0.659], ["O", 0.6481, 0.5221, 0.7135], ["Ta", 0.1818, 0.0175, 0.6323], ["Si", 0.6427, 0.3661, 0.8973], ["O", 0.6231, 0.3144, 0.9661], ["O", 0.1693, 0.8292, 0.9661], ["O", 0.3808, 0.064, 0.6987], ["O", 0.0993, 0.1036, 0.7755], ["Si", 0.5867, 0.6643, 0.9428], ["O", 0.0407, 0.3887, 0.6406], ["Si", 0.8368, 0.6316, 0.9314], ["O", 0.8723, 0.1833, 0.9644], ["O", 0.938, 0.2631, 0.7935], ["O", 0.9459, 0.6825, 0.6548], ["O", 0.0011, 0.7287, 0.9206], ["O", 0.2821, 0.6242, 0.6091], ["Si", 0.7812, 0.0103, 0.8313], ["O", 0.1749, 0.349, 0.9696], ["O", 0.8329, 0.6672, 0.6071], ["O", 0.6495, 0.8005, 0.9653], ["Si", 0.7396, 0.9093, 0.7418], ["O", 0.8439, 0.6489, 0.9656], ["N", 0.517, 0.5022, 0.9623], ["Si", 0.9612, 0.9651, 0.7901], ["O", 0.2719, 0.9954, 0.7616], ["O", 0.7194, 0.6827, 0.9232], ["Si", 0.9256, 0.3607, 0.6653], ["O", 0.501, 0.5575, 0.8421], ["O", 0.3811, 0.2685, 0.7731], ["Si", 0.5381, 0.5002, 0.6892], ["O", 0.6278, 0.0564, 0.6677], ["O", 0.9284, 0.0148, 0.8209], ["O", 0.7554, 0.588, 0.7626], ["N", 0.739, 0.2974, 0.7713], ["N", 0.0038, 0.0087, 0.6122], ["O", 0.3903, 0.2762, 0.8312], ["N", 0.0892, 0.6493, 0.761], ["Si", 0.7659, 0.5687, 0.7961], ["O", 0.9858, 0.542, 0.6083], ["O", 0.5712, 0.7781, 0.746], ["O", 0.0039, 0.84, 0.7899]]}, "definitions": "The barrier for holes is the channel's valence edge less the insulator's, and that for electrons is the insulator's conduction edge less the channel's. By our own rule, the glass's valence edge passes over one filled level for every 20 anions, which in oxides usually puts it 0.2 to 0.7 eV under the highest, and with nitrogen can put it further. Its conduction edge passes over up to as many empty levels that are spread over fewer than ten atoms.", "run_times": ["r²SCAN and HSE06 on the channel's crystal (8 atoms): 8 s on 16 vCPUs (Intel Xeon).", "melt, quench and vibrations of the glass with PET-MAD, 6 runs (115 atoms): 2,370 to 4,252 s each on 4 vCPUs (AMD EPYC).", "r²SCAN relaxation of the glass in the DFT code, 6 runs (115 atoms): 132 to 365 s each on 16 vCPUs (AMD EPYC, Intel Xeon).", "levels of the glass in the DFT code, once with HSE06 and twice with dielectric-dependent PBE0, 6 runs (115 atoms): 312 to 806 s each on 16 vCPUs (AMD EPYC, Intel Xeon).", "melt and quench of the insulator on the channel with PET-MAD, 10 runs (289 atoms): 1,207 to 1,641 s each on 16 vCPUs (AMD EPYC, Intel Xeon).", "r²SCAN relaxation of the stack in the DFT code, 10 runs (385 atoms): 187 to 499 s each on 16 vCPUs (AMD EPYC, Intel Xeon)."]}